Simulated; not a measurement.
{"formula": "KAuI2", "space_group": "R-3m", "property": "band gap", "method": {"name": "HSE06, without phonons or spin–orbit coupling, but for the values that name the coupling", "program": "dft"}, "notes": ["The change that spin–orbit coupling makes to the gap is from HSE06 made self-consistent with it.", "Coordinates of k are in the reciprocal axes of the conventional cell."], "values": {"band_gap_eV": 4.06, "gap_type": "indirect", "valence_top_at": "zone-boundary point k = (0, 0, 1.5)", "conduction_bottom_at": "Γ", "least_direct_gap_eV": 4.48, "least_direct_gap_at": "Γ", "band_gap_with_spin_orbit_eV": 3.67, "least_direct_gap_with_spin_orbit_eV": 4.12}, "structure": {"cell": {"a": 5.335, "c": 25.043}, "sites": [["K", "3a", 0, 0, 0], ["Au", "3b", 0, 0, 0.5], ["I", "6c", 0, 0, 0.3982]], "relaxed_in": "r²SCAN+rVV10", "starting_structure": "a calculated one from the Alexandria database"}, "ground_state": {"method": "r²SCAN+rVV10", "program": "dft", "energy_above_hull_meV_per_atom": 158, "band_gap_eV": 3.3, "band_gap_with_spin_orbit_eV": 2.93, "magnetic_order": "none"}, "notes_on_the_results": {"on_the_method": {"known_error": "In our tests on ten ionic halides to which it gave 4 to 6 eV, HSE06 was 1.1 to 2.6 eV narrower than the measured band gap."}}, "run_times": {"this_property": ["HSE06 single point with band energies, 2 runs (4 atoms): 11 s (36 k-points, bands at 2 k-points) and 11 s (25 k-points, bands at 1 k-point) on 16 vCPUs (Intel Xeon).", "HSE06+SOC single point with band energies (4 atoms, 25 k-points, bands at 1 k-point): 31 s on 16 vCPUs (Intel Xeon).", "Together these used 14 vCPU-minutes."]}}